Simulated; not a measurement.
{"formula": "Sc6FeS2", "space_group": "P-62m", "property": "optical response and colour of a metal", "method": {"name": "r²SCAN", "program": "dft", "known_error": "In our tests on 21 metals, its reflectance near 633 nm missed the measured one by 4 percentage points in the median, but by 19 to 28 in copper, TiN and AuAl₂, and in an earlier test by 38 in VN."}, "notes": ["The spectrum is that of independent particles, without local fields or spin–orbit coupling. The free electrons' damping isn't calculated, but taken as 0.1 eV. The transitions between bands are smeared by 0.1 eV, and their lifetimes, which would smooth peaks and dips, are left out.", "A reflectance is a flat surface's at normal incidence, and the colour is that of its mirror reflection in daylight. They and ε are means over polarisations. The film is free-standing and has that mean ε, and the sunlight is AM1.5G. The sphere is far smaller than the wavelength, and a value for a range is a mean over photon energy. The dip is the lowest clear local minimum from 390 to 750 nm, and its place is only rough.", "These are the figures of the magnetic order that is given, and can change much with that order. The plasma energy and colour can be far off if the moments are false.", "The lowest plasmon is taken as the first energy at which ε₁ rises through zero with an ε₂ under 2, or under 5 if that zero is sharp. The strongest peak of energy loss can lie far higher.", "The remaining notes are on the crystal's structure and ground state.", "r²SCAN can give a metal moments that are too large, or that the real one lacks, and can choose the wrong order."], "values": {"unscreened_plasma_energy_of_free_electrons_eV": 1.93, "least_unscreened_plasma_energy_over_polarisations_eV": 1.34, "polarisation_of_plasmon_and_onset": "along c", "lowest_plasmon_eV": 3.57, "interband_onset_eV": null, "width_of_clear_window_above_plasmon_eV": 0.0, "reflectance_percent": {"450 nm": 44, "550 nm": 48, "633 nm": 50, "650 nm": 50}, "permittivity_at_633_nm": {"ε1": 1.2, "ε2": 16}, "dip_in_reflectance": {"wavelength_nm": 430, "reflectance_percent": 40}, "interband_ε2": {"0.5 eV": 55, "0.75 eV": 38, "1 eV": 27, "1.25 eV": 28, "1.5 eV": 23, "2 eV": 16, "3 eV": 11, "5 eV": 6.1}, "colour_CIELAB": {"L*": 75, "a*": 0, "b*": 5, "C*": 5}, "sunlight_absorbed_by_an_opaque_piece_percent": 48, "daylight_through_a_10_nm_film_percent": 31, "width_of_hyperbolic_range_eV": 0.0, "absorption_of_a_small_sphere_in_water_um2_per_um3": {"400 to 700 nm": 19, "700 to 1350 nm": 6.0}, "mean_interband_ε2_from_800_to_2500_nm": 33}, "structure": {"cell": {"a": 7.241, "c": 3.7}, "sites": [["Sc", "3f", 0.4047, 0, 0], ["Sc", "3g", 0.7502, 0, 0.5], ["Fe", "1a", 0, 0, 0], ["S", "2d", "1/3", "2/3", 0.5]], "relaxed_in": "r²SCAN", "starting_structure": "a calculated one from the Alexandria database"}, "ground_state": {"method": "r²SCAN", "program": "dft", "energy_above_hull_meV_per_atom": 154, "magnetic_order": "ferromagnetic"}, "notes_on_the_results": {"notes": ["The free electrons' plasma energy is 1.93 eV (1.3 across c and 2.8 along c). The plasmon is given for light polarised along c, where the crystal conducts best. That polarisation's ε₁ first rises through zero at 0.47 eV, but with an ε₂ of 52 that is too damped to count as a plasmon. The lowest zero that is sharp, or has little loss, is the plasmon at 3.57 eV. By axis, the lowest plasmons are: none under 8 eV (a zero at 0.85 eV is too damped) across c and 3.57 eV (a zero at 0.47 eV is too damped) along c.", "For light polarised along c, the ε₂ of the transitions between bands is already over 1 at 0.3 eV, the lowest energy that is looked at, so no onset is given. It is over 1 at the plasmon, so no clear window, in which it would stay under 1, opens there.", "At 633 nm, by axis, ε is 3.0 + 18i across c and −2.5 + 14i along c. Depending on the polarisation, it reflects 49% across c and 51% along c, a contrast of 2 points.", "Between 0.5 and 5 eV, a small sphere of it in water absorbs with its most prominent peak at 3.55 eV, where its cross-section for each volume is 44 μm² per μm³ and ε is −0.43 + 5.1i. By 5 eV that cross-section has risen further, to 62. The sphere's plasmon needs ε₁ near −3.5 and a small ε₂.", "From 3.91 eV to 4.78 eV, ε₁ is negative for one polarisation and positive for another, and that is the widest of several such stretches. But to count as hyperbolic it has to be larger in size than ε₂ in both, and no such range is 0.05 eV wide. Within that stretch it comes nearest at 4.12 eV, where ε is −0.72 + 7.9i across c and 2.0 + 7.0i along c."]}, "run_times": {"this_property": ["r²SCAN single point with independent-particle optics (9 atoms, 624 k-points, 135 bands, k·p interpolation between the k-points, spin-polarised): 4.8 min on 4 vCPUs (Intel Xeon)."]}}